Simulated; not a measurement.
{"material": "amorphous Sn₅₃Ga₃₇In₁₀ oxide", "family": "amorphous oxide semiconductors", "design": {"base": "Sn", "second": "In", "second_percent": 10, "third": "Ga", "third_percent": 37, "fourth": null, "fourth_percent": 0}, "nominal_atomic_percent": {"Ga": 13.38, "In": 3.62, "O": 63.83, "Sn": 19.17}, "method": "One cell of this glass, which learned potentials quenched from the melt and DFT then relaxed. One cell's values scatter about the glass's. Springs kept the hot anions from pairing. So fast a quench leaves more disorder than a real glass has, and the composition may really crystallise or unmix. VASP then calculated the cells in r²SCAN+rVV10 at one k-point, without spin. A cell counts as relaxed if no force is over 0.15 eV/Å. A learned potential proposes how the ions follow a strain or a field, and directions in which it slides are pinned. That can leave one cell's modulus a fifth too high. The moduli are Voigt's averages, an upper bound. Neighbours are counted within 1.32 times the cation's usual distance to its three nearest anions, and their means are over the cations. The mean bond length averages each kind of bond's median. The formation energy is from the elements' crystals and molecules, whose runs had their own cutoff and k-meshes, with no correction. The electrons' responses are plain r²SCAN's. ε∞ is from our DFT code, by perturbation theory on a 3×3×3 mesh, with the cells as VASP had relaxed them. The ions' part of κ is VASP's, with Born charges from a finite field at one k-point. The spectrum is VASP's, of independent electrons on a 3×3×3 mesh, with the empty bands raised by HSE06's shift. Tauc's line is fitted where α is 30,000 to 200,000 per cm, and no gap is given where it ends well below the cells' lowest transitions. The index is at 633 nm, from our DFT code's ε∞, with that spectrum's dispersion.", "check_against_measurements": {"summary": "Against measurements on dense films and bulk glasses of oxides and oxynitrides, this method's mean error, and its root-mean-square error in a change, were: density 1% low and 5% (45 cases); Young's modulus 18% low and 21% (29 cases); index 1% high and 3% (34 cases); dielectric constant κ 3% low and 37% (76 cases); Tauc gap 13% low and 23% (31 cases, and 1 with no value). Over amorphous materials of all sorts, they were 1% high and 2% for 50 bond lengths, and 1% high and 13% for 53 coordination numbers. No formation energy or thermal conductivity was compared. Those cases had ε∞ from VASP's finite field at one k-point, so the index and κ with our DFT code's ε∞ haven't been compared with measurements.", "properties": {"density": {"bar": "met", "least_change_taken_as_resolved": "12%"}, "Young's modulus": {"bar": "missed, with an error in a change of 21% (23% among films), against a bar of 11% and 64% for predicting no change", "least_change_taken_as_resolved": "26%"}, "refractive index": {"bar": "missed, with an error in a change of 4.1% among films, against a bar of 3.5% and 19% for predicting no change", "least_change_taken_as_resolved": "7%"}, "dielectric constant κ": {"bar": "missed, with an error in a change of 37% (45% among films), against a bar of 15% and 90% for predicting no change", "least_change_taken_as_resolved": "57%"}, "mean bond length": {"bar": "missed, with an error in a change of 2.7% among films, against a bar of 2% and 22% for predicting no change", "least_change_taken_as_resolved": "4%"}, "mean coordination number": {"bar": "missed, with an error in a change of 13% (15% among films), against a bar of 10% and 69% for predicting no change", "least_change_taken_as_resolved": "17%"}}}, "atoms_in_the_cell": {"Ga": 14, "In": 4, "O": 65, "Sn": 19}, "density_g_per_cm3": 6.242, "youngs_modulus_gpa": 120.139, "mean_coordination": 5.351, "mean_bond_length_angstrom": 2.017, "formation_energy_ev_per_atom": -1.832, "static_dielectric_constant": 13.879, "refractive_index": 2.082, "bulk_modulus_gpa": 105.571, "shear_modulus_gpa": 45.843, "electronic_dielectric_constant": 4.142, "hse06_gap_between_levels_at_gamma_ev": 2.49, "failures": [], "structure_from_the_learned_potential": {"cubic_cell_side_angstrom": 10.808, "positions_angstrom": {"Ga": [[10.529, 9.412, 5.041], [2.914, 2.054, 8.035], [4.538, 3.228, 3.548], [3.032, 8.381, 7.56], [4.919, 2.453, 0.044], [3.94, 6.541, 2.872], [9.191, 7.016, 3.422], [0.804, 6.322, 1.431], [5.944, 3.321, 7.583], [8.434, 9.933, 7.755], [1.681, 0.036, 9.672], [0.092, 8.633, 8.129], [0.603, 3.718, 10.229], [5.469, 8.593, 5.101]], "In": [[9.016, 8.609, 0.303], [9.508, 3.793, 1.985], [6.194, 7.439, 8.606], [8.035, 1.238, 10.336]], "O": [[4.097, 4.041, 5.244], [9.617, 10.301, 3.723], [7.055, 8.292, 10.407], [2.465, 7.076, 1.783], [1.098, 5.194, 5.707], [2.344, 3.758, 7.468], [7.632, 8.205, 7.24], [5.442, 7.04, 1.777], [3.854, 3.364, 9.692], [4.37, 4.786, 2.389], [7.9, 5.768, 3.498], [1.704, 9.093, 8.867], [8.885, 1.221, 6.003], [1.633, 5.232, 9.667], [5.957, 1.001, 10.193], [10.508, 3.733, 8.555], [7.807, 5.984, 8.833], [8.174, 5.397, 0.994], [1.005, 8.659, 3.618], [3.67, 9.426, 1.265], [0.701, 0.187, 5.155], [0.017, 6.116, 3.126], [4.831, 9.084, 9.271], [6.044, 9.96, 1.872], [4.852, 7.737, 6.744], [6.823, 9.772, 4.675], [0.222, 2.652, 5.741], [9.05, 2.989, 0.073], [4.051, 1.768, 1.565], [1.528, 2.34, 0.034], [4.048, 9.547, 4.322], [6.731, 2.873, 5.969], [9.232, 4.806, 6.252], [10.015, 9.615, 6.822], [2.812, 1.594, 6.078], [4.807, 6.611, 9.995], [5.028, 4.951, 7.715], [9.2, 3.382, 3.915], [2.74, 6.502, 7.731], [6.732, 10.763, 7.272], [3.705, 10.073, 7.051], [2.538, 2.952, 3.437], [5.042, 1.361, 4.133], [8.44, 8.248, 2.32], [7.773, 1.215, 3.557], [1.229, 10.676, 0.648], [9.447, 9.037, 9.186], [0.21, 7.962, 0.797], [5.408, 6.958, 4.243], [2.408, 0.129, 3.013], [6.802, 5.695, 6.085], [4.804, 1.908, 7.62], [9.861, 7.549, 5.11], [3.041, 6.457, 4.503], [6.186, 3.816, 0.456], [7.318, 3.054, 8.75], [10.506, 6.825, 7.812], [3.35, 0.762, 9.408], [8.613, 10.626, 0.92], [1.091, 1.204, 8.306], [1.693, 8.514, 6.115], [10.771, 1.998, 2.496], [9.079, 0.766, 8.635], [6.393, 3.755, 3.448], [0.165, 4.729, 0.893]], "Sn": [[1.703, 9.087, 1.782], [7.756, 4.302, 4.929], [4.447, 0.027, 2.689], [2.114, 3.359, 5.392], [4.722, 5.864, 5.844], [1.842, 1.728, 1.871], [8.61, 6.488, 6.978], [5.061, 0.111, 8.49], [3.628, 5.258, 9.177], [7.863, 10.165, 2.768], [5.274, 8.496, 0.439], [9.95, 1.482, 4.273], [6.394, 5.234, 2.046], [0.931, 5.251, 7.709], [1.149, 6.948, 4.718], [2.597, 10.537, 5.375], [10.21, 1.936, 7.457], [7.782, 4.423, 10.074], [6.811, 0.958, 5.344]]}}, "structure_relaxed_by_dft": {"cubic_cell_side_angstrom": 10.797, "positions_angstrom": {"Ga": [[10.514, 9.404, 5.026], [2.914, 2.062, 8.035], [4.532, 3.212, 3.536], [3.041, 8.388, 7.586], [4.911, 2.442, 0.039], [3.948, 6.537, 2.876], [9.184, 7.002, 3.407], [0.817, 6.302, 1.415], [5.947, 3.328, 7.574], [8.421, 9.919, 7.745], [1.665, 0.069, 9.687], [0.107, 8.634, 8.109], [0.592, 3.686, 10.225], [5.474, 8.587, 5.112]], "In": [[9.005, 8.591, 0.297], [9.495, 3.783, 1.993], [6.191, 7.421, 8.589], [8.033, 1.238, 10.327]], "O": [[4.094, 4.038, 5.238], [9.608, 10.302, 3.707], [7.041, 8.299, 10.379], [2.472, 7.07, 1.786], [1.084, 5.191, 5.71], [2.344, 3.769, 7.467], [7.612, 8.198, 7.208], [5.454, 7.037, 1.769], [3.834, 3.366, 9.691], [4.363, 4.777, 2.375], [7.881, 5.759, 3.486], [1.71, 9.102, 8.876], [8.871, 1.221, 5.99], [1.624, 5.222, 9.677], [5.954, 0.99, 10.179], [10.484, 3.739, 8.548], [7.811, 5.974, 8.806], [8.183, 5.403, 0.984], [1.004, 8.653, 3.624], [3.659, 9.416, 1.26], [0.701, 0.197, 5.142], [0.031, 6.113, 3.125], [4.796, 9.063, 9.244], [6.037, 9.947, 1.866], [4.843, 7.729, 6.747], [6.826, 9.766, 4.659], [0.225, 2.654, 5.743], [9.072, 2.986, 0.067], [4.059, 1.774, 1.584], [1.532, 2.298, 0.026], [4.044, 9.529, 4.32], [6.723, 2.869, 5.954], [9.214, 4.783, 6.253], [10.002, 9.613, 6.805], [2.809, 1.604, 6.073], [4.799, 6.605, 10.0], [5.025, 4.957, 7.722], [9.201, 3.38, 3.925], [2.735, 6.497, 7.734], [6.714, 10.746, 7.258], [3.706, 10.077, 7.035], [2.521, 2.962, 3.431], [5.029, 1.348, 4.142], [8.437, 8.248, 2.313], [7.754, 1.226, 3.536], [1.21, 10.662, 0.676], [9.436, 9.026, 9.171], [0.209, 7.945, 0.793], [5.401, 6.951, 4.24], [2.411, 0.129, 3.024], [6.786, 5.682, 6.072], [4.804, 1.912, 7.62], [9.834, 7.527, 5.114], [3.032, 6.443, 4.51], [6.191, 3.816, 0.434], [7.334, 3.049, 8.734], [10.496, 6.821, 7.802], [3.354, 0.762, 9.412], [8.607, 10.613, 0.911], [1.078, 1.218, 8.3], [1.68, 8.504, 6.128], [10.761, 1.996, 2.494], [9.063, 0.767, 8.623], [6.394, 3.734, 3.42], [0.196, 4.686, 0.925]], "Sn": [[1.698, 9.067, 1.78], [7.742, 4.296, 4.915], [4.447, 0.02, 2.691], [2.111, 3.366, 5.39], [4.708, 5.861, 5.842], [1.838, 1.725, 1.88], [8.609, 6.49, 6.944], [5.052, 0.108, 8.479], [3.617, 5.257, 9.178], [7.856, 10.163, 2.752], [5.258, 8.484, 0.425], [9.954, 1.485, 4.274], [6.389, 5.224, 2.028], [0.926, 5.249, 7.715], [1.145, 6.943, 4.73], [2.596, 10.537, 5.371], [10.183, 1.946, 7.451], [7.803, 4.421, 10.054], [6.809, 0.957, 5.333]]}}, "run_times": ["r²SCAN response to a field in our DFT code, 4 runs (97 to 102 atoms): 26 to 35 s each on one H100."]}